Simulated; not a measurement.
{"formula": "MoSe2", "space_group": "P6_3/mmc", "property": "vacancy", "of": {"defect": "Mo vacancy", "charge": 0}, "method": {"name": "r²SCAN+rVV10 supercell, relaxed in a fixed cell", "program": "dft", "known_error": "In 25 pure metals the vacancy's energy was 0.3 eV from the measured one on average and up to 1.1 eV off, and five vacancies other than O's in compounds with a gap were 0.2 to 1.1 eV too low; no alloy or metallic compound was checked, and of magnetic compounds only two oxides, whose O vacancies were 0.3 and 0.9 eV too high."}, "notes": ["Those differ slightly, which adds to the error of any difference between the runs, and can by itself fail a check.", "It is in a supercell of 72 atoms that repeats every 11.5 Å.", "In the compound the chemical potential of Mo is at most its element's, and wherever it is lower, the vacancy costs less by as much.", "A hybrid might put the form with bonded anions lowest, since a functional without exact exchange favours holes that are spread out. HSE with 34.5% exact exchange and spin–orbit coupling puts the Te–Te pair of CdTe's Cd vacancy 0.52 eV under the tetrahedral form (Kavanagh et al., arXiv:2103.00984).", "Only the neutral defect was calculated, though in a crystal with a gap a charged one may cost less."], "caution": "The crystal's structure or ground state is in some doubt; see the notes after the results.", "structure": {"cell": {"a": 3.305, "c": 13.092}, "sites": [["Mo", "2c", "1/3", "2/3", 0.25], ["Se", "4f", "1/3", "2/3", 0.6234]], "relaxed_in": "r²SCAN+rVV10", "starting_structure": "a calculated one from the Materials Project"}, "values": {"formation_energy_with_its_atom_put_in_its_element_eV": 6.08, "the_same_with_no_atom_moved_eV": 6.26, "element_as": "bcc Mo (space group Im-3m)", "change_of_net_moment_muB": 4.0}, "ground_state": {"method": "r²SCAN+rVV10", "program": "dft", "energy_above_hull_meV_per_atom": 0, "magnetic_order": "none"}, "notes_on_the_results": {"notes": ["Relaxing moves the nearest atoms: 6 Se by 0.05 Å inwards.", "The crystal's gap in r²SCAN+rVV10 is 0.98 eV, and the vacancy leaves 6.0 empty states in it, about 0.4 eV above the valence band (from −0.1 to 0.7 eV in this cell).", "A learned potential (PET-OMat) gave DFT its first guess, and found no other low minimum by pushing the atoms around this vacancy. Five further starting structures for DFT had a new bond or two between the vacancy's anions. Those gave no clearly lower form. Also relaxed: the same site from a starting structure with bonded anions, 0.13 eV higher (its largest move is Se's 0.14 Å); the same site from a starting structure with bonded anions, 0.23 eV higher (its largest move is Se's 0.54 Å and its shortest new contact is Se–Se at 2.42 Å).", "The remaining notes are on the crystal's structure and ground state.", "At its size, the gap in r²SCAN+rVV10 is typically 20 to 40% too narrow, by our tests, and can be under half the real one."]}, "run_times": {"this_property": ["The learned potential PET-OMat, relaxations of a supercell with a vacancy (71 atoms, 1 defect position): 27 s on 16 vCPUs (AMD EPYC).", "r²SCAN+rVV10 relaxation in a fixed cell (71 atoms, 2×2×2 k-mesh, 5 steps): 3.5 min on 4 vCPUs (Intel Xeon 6975P-C).", "r²SCAN+rVV10 relaxation in a fixed cell, 10 runs (2×2×2 k-mesh): from 37 s (72 atoms, 4 steps) to 5.7 min (71 atoms, spin-polarised, 10 steps) on 16 vCPUs (AMD EPYC), summing to 25 min.", "r²SCAN+rVV10 single point, 19 runs (71 atoms, spin-polarised): from 75 s (2×2×2 k-mesh) to 6.5 min (48 k-points) on 16 vCPUs, summing to 38 min.", "r²SCAN+rVV10 single point, 4 runs: from 4 s (6 atoms, 96 k-points) to 2.0 min (71 atoms, 2×2×2 k-mesh, spin-polarised) on 4 vCPUs, summing to 3.9 min.", "r²SCAN+rVV10 single point (71 atoms, 2×2×2 k-mesh, spin-polarised): 12 min on 32 vCPUs (AMD EPYC).", "Together these used 24 vCPU-hours.", "Its runs, timed or not, include those on the perfect crystal, but not any shared ones behind its element's energy."]}}